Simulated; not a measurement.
{"formula": "BaAg10Ga2", "space_group": "Fmmm", "property": "plasma frequency and Fermi velocity", "method": {"name": "r²SCAN", "program": "The DFT code and BoltzTraP2 26.3.1", "known_error": "In our tests on 28 metals, its plasma frequencies missed the measured ones by 13% in the median and were mostly too high, most of all in the magnets Fe and FeSn, at 1.7 and 2.6 times the measured."}, "notes": ["BoltzTraP2 interpolated the bands from 7480 irreducible k-points. The sums over the Fermi surface are at 300 K, without spin–orbit coupling. The plasma frequency is Drude's, unscreened. All electrons are taken to have one mean free path λ, which isn't calculated. Correlations that make electrons heavier are left out."], "structure": {"cell": {"a": 5.406, "b": 13.253, "c": 14.063}, "sites": [["Ba", "4a", 0, 0, 0], ["Ag", "8e", 0.25, 0.25, 0], ["Ag", "16m", 0, 0.1128, 0.3808], ["Ag", "16m", 0, 0.177, 0.1769], ["Ga", "8d", 0.25, 0, 0.25]], "relaxed_in": "r²SCAN", "starting_structure": "a calculated one from the Alexandria database"}, "values": {"plasma_frequency_eV": 4.83, "rms_fermi_velocity_1e5_m_per_s": 7.79, "resistivity_times_mean_free_path_1e-16_ohm_m2": 17.3, "lowest_plasma_frequency_eV": 4.14, "highest_plasma_frequency_eV": 5.2, "resistivity_times_mean_free_path_along_best_axis_1e-16_ohm_m2": 15.0, "resistivity_times_mean_free_path_along_worst_axis_1e-16_ohm_m2": 22.5}, "ground_state": {"method": "r²SCAN", "program": "dft", "energy_above_hull_meV_per_atom": 53, "magnetic_order": "none"}, "notes_on_the_results": {"notes": ["The plasma frequency is 5.20 eV along a, 5.08 along b and 4.14 along c, with a root mean square of 4.83. On their own k-mesh, these sums have 0.29 states per eV and atom at the Fermi level.", "The resistivity times λ is 15.0 × 10⁻¹⁶ Ω m² along a, 16.1 along b and 22.5 along c, with a harmonic mean of 17.3."]}, "run_times": {"this_property": ["r²SCAN single point with band energies, 24 runs (13 atoms, 192 k-points): from 12 s (bands at 69 k-points) to 51 s (bands at 748 k-points) on 16 vCPUs, summing to 13 min.", "BoltzTraP2, band interpolation and Boltzmann transport, 5 runs (13 atoms, 6 bands): from 6 s (69 irreducible k-points) to 52 s (2,835 irreducible k-points) on 4 vCPUs (AMD EPYC), summing to 91 s.", "BoltzTraP2, band interpolation and Boltzmann transport (13 atoms, 6 bands, 7,480 irreducible k-points): 4.7 min on 32 vCPUs (AMD EPYC).", "Together these used 6.1 vCPU-hours."]}}